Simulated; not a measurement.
{"formula": "Ca5Ag2Ge", "space_group": "I4/mcm", "property": "plasma frequency and Fermi velocity", "method": {"name": "r²SCAN", "program": "The DFT code and BoltzTraP2 26.3.1", "known_error": "In our tests on 28 metals, its plasma frequencies missed the measured ones by 13% in the median and were mostly too high, most of all in the magnets Fe and FeSn, at 1.7 and 2.6 times the measured."}, "notes": ["BoltzTraP2 interpolated the bands from 2266 irreducible k-points. The sums over the Fermi surface are at 300 K, without spin–orbit coupling. The plasma frequency is Drude's, unscreened. All electrons are taken to have one mean free path λ, which isn't calculated. Correlations that make electrons heavier are left out."], "structure": {"cell": {"a": 7.835, "c": 14.911}, "sites": [["Ca", "4c", 0, 0, 0], ["Ca", "16l", 0.1759, 0.6759, 0.1481], ["Ag", "8h", 0.3784, 0.8784, 0], ["Ge", "4a", 0, 0, 0.25]], "relaxed_in": "r²SCAN", "starting_structure": "a calculated one from the Alexandria database"}, "values": {"plasma_frequency_eV": 1.94, "rms_fermi_velocity_1e5_m_per_s": 3.19, "resistivity_times_mean_free_path_1e-16_ohm_m2": 45.5, "lowest_plasma_frequency_eV": 1.92, "highest_plasma_frequency_eV": 1.97, "resistivity_times_mean_free_path_along_best_axis_1e-16_ohm_m2": 44.7, "resistivity_times_mean_free_path_along_worst_axis_1e-16_ohm_m2": 47.2}, "ground_state": {"method": "r²SCAN", "program": "dft", "energy_above_hull_meV_per_atom": 48, "magnetic_order": "none"}, "notes_on_the_results": {"notes": ["The plasma frequency is 1.92 eV in the ab plane and 1.97 along c, with a root mean square of 1.94. On their own k-mesh, these sums have 0.40 states per eV and atom at the Fermi level.", "The resistivity times λ is 44.7 × 10⁻¹⁶ Ω m² in the ab plane and 47.2 along c, with a harmonic mean of 45.5."]}, "run_times": {"this_property": ["r²SCAN single point with band energies, 12 runs (16 atoms, 5×5×5 k-mesh): from 11 s (bands at 27 k-points) to 3.2 min (bands at 1,133 k-points) on 16 vCPUs (Intel Xeon), summing to 14 min.", "BoltzTraP2, band interpolation and Boltzmann transport, 6 runs (16 atoms): from 2 s (8 bands, 27 irreducible k-points) to 33 s (10 bands, 2,266 irreducible k-points) on 4 vCPUs (AMD EPYC), summing to 51 s.", "Together these used 3.8 vCPU-hours."]}}